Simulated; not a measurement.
{"material": "amorphous Sc₀.₆Sn₀.₄O₁.₇ on GaN", "family": "amorphous insulators on GaN and silicon carbide", "design": {"channel": "GaN", "host": "Sc", "guest": "Sn", "share": 0.4, "nitrogen": 0}, "what": "one periodic stack of amorphous Sc₀.₆Sn₀.₄O₁.₇ and GaN(0001), with two interfaces", "formula": "Ga120Sc24Sn16H18N120O77", "method": "Quenched from the melt with the learned potential PET-MAD, and partly relaxed in r²SCAN with the channel's inner planes held. The barriers use this stack's line-up, HSE06 edges for the channel, and dielectric-dependent PBE0 edges for the vibrating glass. The channel is two mirrored halves, whose backs are capped with hydrogen and face each other across a gap.", "check_against_measurements": {"summary": "Barriers for holes were compared with 18 photoemission values from three groups, mostly of simple oxides on GaN. A change of insulator within one group's values was 0.63 eV off, against 1.03 eV for predicting no change, but among the metal oxides alone it was hardly better than predicting no change. Barriers for electrons failed the same check (1.6 eV off, no better than no change), and oxynitrides, the interface's own dipole and the other properties are unchecked.", "properties": {"barrier for holes": {"bar": "missed, with an error in a change of 0.63 eV, where 0.5 was allowed and predicting no change gives 1.03", "least_change_taken_as_resolved": "0.65 eV"}}, "failed": {"barrier for electrons": "an error in a change of 1.63 eV, against a bar of 0.50 and 1.60 for predicting no change"}}, "known_limit": "Against 12 measured cases on GaN and SiC, ten of this method's conduction edges were within about 0.8 eV, as often high as low. MgO's was about 3 eV too low, and that of an oxide of Al and Ti 1.5 eV too high. So a change in the barrier for electrons between insulators was no better than predicting none.", "caveats": ["By our own rule, a cell is partly crystallised if its cations' strongest Bragg peak is over half a perfect crystal's. Glassy ones have 0.15 to 0.4 of it, and some lie between.", "The hybrid's gaps of these glasses can miss those of real films by about 2 eV either way. Silica's is 9.9 eV against a measured 8.9 (Afanas'ev and Stesmans, 2000), and MgO's barriers on GaN are 2.3 eV for holes and 0.1 for electrons, against a measured 1.2 and 2.8 (Supardan and colleagues, 2019)."], "quench_ps": 13.8, "partly_crystallised": false, "strongest_bragg_peak_of_the_cations": 0.464, "barriers_ev": {"electrons": 0.889, "holes": 0.602}, "r2scan_gap_at_one_k_point_ev": 2.371, "largest_force_left_ev_angstrom": 0.105, "structure_from_learned_potential": {"lattice_angstrom": [[9.567, 5.524, 0.0], [-9.567, 5.524, 0.0], [0.0, 0.0, 47.286]], "sites_fractional": [["Ga", 0.999, 0.5022, 0.5952], ["Ga", 0.1648, 0.8356, 0.5955], ["Ga", 0.0017, 0.0025, 0.5932], ["Ga", 0.1643, 0.3352, 0.5932], ["Ga", 0.3332, 0.671, 0.5943], ["Ga", 0.3309, 0.1666, 0.5939], ["Ga", 0.4992, 0.5018, 0.5865], ["Ga", 0.6645, 0.8374, 0.5928], ["Ga", 0.499, 0.0012, 0.5924], ["Ga", 0.6688, 0.3356, 0.5938], ["Ga", 0.8363, 0.6697, 0.595], ["Ga", 0.8328, 0.1698, 0.5926], ["N", 0.1649, 0.6687, 0.581], ["N", 0.332, 0.0013, 0.58], ["N", 0.1671, 0.1702, 0.5797], ["N", 0.3317, 0.5017, 0.5797], ["N", 0.4983, 0.8351, 0.579], ["N", 0.4998, 0.3341, 0.5802], ["N", 0.6679, 0.6695, 0.5805], ["N", 0.8344, 0.0029, 0.5798], ["N", 0.6657, 0.1681, 0.5795], ["N", 0.8335, 0.5028, 0.5801], ["N", 0.9995, 0.8354, 0.58], ["N", 0.9995, 0.3367, 0.5798], ["Ga", 0.1659, 0.6671, 0.5394], ["Ga", 0.3325, 0.9994, 0.5388], ["Ga", 0.1666, 0.1669, 0.5386], ["Ga", 0.3313, 0.5003, 0.5378], ["Ga", 0.4994, 0.8335, 0.5382], ["Ga", 0.5, 0.3314, 0.538], ["Ga", 0.6693, 0.6689, 0.5381], ["Ga", 0.8341, 0.0008, 0.5385], ["Ga", 0.6665, 0.1666, 0.5384], ["Ga", 0.834, 0.5006, 0.539], ["Ga", 0.0005, 0.8336, 0.5389], ["Ga", 0.9997, 0.3342, 0.5386], ["N", 0.0, 0.5, 0.5249], ["N", 0.1667, 0.8333, 0.5249], ["N", 0.0, 0.0, 0.5249], ["N", 0.1667, 0.3333, 0.5249], ["N", 0.3333, 0.6667, 0.5249], ["N", 0.3333, 0.1667, 0.5249], ["N", 0.5, 0.5, 0.5249], ["N", 0.6667, 0.8333, 0.5249], ["N", 0.5, 0.0, 0.5249], ["N", 0.6667, 0.3333, 0.5249], ["N", 0.8333, 0.6667, 0.5249], ["N", 0.8333, 0.1667, 0.5249], ["Ga", 0.0, 0.5, 0.4835], ["Ga", 0.1667, 0.8333, 0.4835], ["Ga", 0.0, 0.0, 0.4835], ["Ga", 0.1667, 0.3333, 0.4835], ["Ga", 0.3333, 0.6667, 0.4835], ["Ga", 0.3333, 0.1667, 0.4835], ["Ga", 0.5, 0.5, 0.4835], ["Ga", 0.6667, 0.8333, 0.4835], ["Ga", 0.5, 0.0, 0.4835], ["Ga", 0.6667, 0.3333, 0.4835], ["Ga", 0.8333, 0.6667, 0.4835], ["Ga", 0.8333, 0.1667, 0.4835], ["N", 0.1667, 0.6667, 0.47], ["N", 0.3333, 1.0, 0.47], ["N", 0.1667, 0.1667, 0.47], ["N", 0.3333, 0.5, 0.47], ["N", 0.5, 0.8333, 0.47], ["N", 0.5, 0.3333, 0.47], ["N", 0.6667, 0.6667, 0.47], ["N", 0.8333, 1.0, 0.47], ["N", 0.6667, 0.1667, 0.47], ["N", 0.8333, 0.5, 0.47], ["N", 0.0, 0.8333, 0.47], ["N", 1.0, 0.3333, 0.47], ["Ga", 0.1667, 0.6667, 0.4286], ["Ga", 0.3333, 1.0, 0.4286], ["Ga", 0.1667, 0.1667, 0.4286], ["Ga", 0.3333, 0.5, 0.4286], ["Ga", 0.5, 0.8333, 0.4286], ["Ga", 0.5, 0.3333, 0.4286], ["Ga", 0.6667, 0.6667, 0.4286], ["Ga", 0.8333, 1.0, 0.4286], ["Ga", 0.6667, 0.1667, 0.4286], ["Ga", 0.8333, 0.5, 0.4286], ["Ga", 0.0, 0.8333, 0.4286], ["Ga", 1.0, 0.3333, 0.4286], ["N", 0.0, 0.5, 0.415], ["N", 0.1667, 0.8333, 0.415], ["N", 0.0, 0.0, 0.415], ["N", 0.1667, 0.3333, 0.415], ["N", 0.3333, 0.6667, 0.415], ["N", 0.3333, 0.1667, 0.415], ["N", 0.5, 0.5, 0.415], ["N", 0.6667, 0.8333, 0.415], ["N", 0.5, 0.0, 0.415], ["N", 0.6667, 0.3333, 0.415], ["N", 0.8333, 0.6667, 0.415], ["N", 0.8333, 0.1667, 0.415], ["Ga", 0.0, 0.5, 0.3737], ["Ga", 0.1667, 0.8333, 0.3737], ["Ga", 0.0, 0.0, 0.3737], ["Ga", 0.1667, 0.3333, 0.3737], ["Ga", 0.3333, 0.6667, 0.3737], ["Ga", 0.3333, 0.1667, 0.3737], ["Ga", 0.5, 0.5, 0.3737], ["Ga", 0.6667, 0.8333, 0.3737], ["Ga", 0.5, 0.0, 0.3737], ["Ga", 0.6667, 0.3333, 0.3737], ["Ga", 0.8333, 0.6667, 0.3737], ["Ga", 0.8333, 0.1667, 0.3737], ["N", 0.1667, 0.6667, 0.3601], ["N", 0.3333, 1.0, 0.3601], ["N", 0.1667, 0.1667, 0.3601], ["N", 0.3333, 0.5, 0.3601], ["N", 0.5, 0.8333, 0.3601], ["N", 0.5, 0.3333, 0.3601], ["N", 0.6667, 0.6667, 0.3601], ["N", 0.8333, 1.0, 0.3601], ["N", 0.6667, 0.1667, 0.3601], ["N", 0.8333, 0.5, 0.3601], ["N", 0.0, 0.8333, 0.3601], ["N", 1.0, 0.3333, 0.3601], ["H", 0.3333, 1.0, 0.3386], ["H", 0.1667, 0.1667, 0.3386], ["H", 0.3333, 0.5, 0.3386], ["H", 0.5, 0.8333, 0.3386], ["H", 0.6667, 0.6667, 0.3386], ["H", 0.6667, 0.1667, 0.3386], ["H", 0.8333, 0.5, 0.3386], ["H", 0.0, 0.8333, 0.3386], ["H", 1.0, 0.3333, 0.3386], ["Ga", 0.0017, 0.496, 0.0009], ["Ga", 0.1674, 0.8292, 0.9979], ["Ga", 0.9998, 0.994, 0.0011], ["Ga", 0.1677, 0.3278, 0.0014], ["Ga", 0.3334, 0.6623, 0.9984], ["Ga", 0.3335, 0.1626, 0.0004], ["Ga", 0.5013, 0.4979, 0.9985], ["Ga", 0.6671, 0.8293, 0.9987], ["Ga", 0.4958, 0.9943, 0.9995], ["Ga", 0.6653, 0.3298, 0.0016], ["Ga", 0.8338, 0.6645, 0.9991], ["Ga", 0.8333, 0.1603, 0.0021], ["N", 0.1679, 0.6642, 0.013], ["N", 0.3307, 0.995, 0.0135], ["N", 0.1658, 0.1611, 0.0141], ["N", 0.3351, 0.4971, 0.0132], ["N", 0.5, 0.8288, 0.0123], ["N", 0.499, 0.3313, 0.0138], ["N", 0.6676, 0.6636, 0.0129], ["N", 0.8328, 0.993, 0.0142], ["N", 0.6647, 0.1617, 0.0139], ["N", 0.8348, 0.4984, 0.0132], ["N", 0.0007, 0.8276, 0.0131], ["N", 0.0002, 0.3291, 0.0141], ["Ga", 0.1676, 0.6672, 0.0544], ["Ga", 0.3328, 0.9991, 0.0546], ["Ga", 0.1667, 0.1659, 0.0552], ["Ga", 0.3344, 0.5004, 0.0545], ["Ga", 0.5002, 0.8326, 0.0541], ["Ga", 0.4996, 0.3336, 0.0549], ["Ga", 0.6668, 0.6663, 0.0543], ["Ga", 0.833, 0.9983, 0.0552], ["Ga", 0.6659, 0.1657, 0.055], ["Ga", 0.8338, 0.5004, 0.0548], ["Ga", 0.0005, 0.8322, 0.0545], ["Ga", 0.0002, 0.333, 0.0553], ["N", 0.0, 0.5, 0.0685], ["N", 0.1667, 0.8333, 0.0685], ["N", 0.0, 0.0, 0.0685], ["N", 0.1667, 0.3333, 0.0685], ["N", 0.3333, 0.6667, 0.0685], ["N", 0.3333, 0.1667, 0.0685], ["N", 0.5, 0.5, 0.0685], ["N", 0.6667, 0.8333, 0.0685], ["N", 0.5, 0.0, 0.0685], ["N", 0.6667, 0.3333, 0.0685], ["N", 0.8333, 0.6667, 0.0685], ["N", 0.8333, 0.1667, 0.0685], ["Ga", 0.0, 0.5, 0.1098], ["Ga", 0.1667, 0.8333, 0.1098], ["Ga", 0.0, 0.0, 0.1098], ["Ga", 0.1667, 0.3333, 0.1098], ["Ga", 0.3333, 0.6667, 0.1098], ["Ga", 0.3333, 0.1667, 0.1098], ["Ga", 0.5, 0.5, 0.1098], ["Ga", 0.6667, 0.8333, 0.1098], ["Ga", 0.5, 0.0, 0.1098], ["Ga", 0.6667, 0.3333, 0.1098], ["Ga", 0.8333, 0.6667, 0.1098], ["Ga", 0.8333, 0.1667, 0.1098], ["N", 0.1667, 0.6667, 0.1234], ["N", 0.3333, 1.0, 0.1234], ["N", 0.1667, 0.1667, 0.1234], ["N", 0.3333, 0.5, 0.1234], ["N", 0.5, 0.8333, 0.1234], ["N", 0.5, 0.3333, 0.1234], ["N", 0.6667, 0.6667, 0.1234], ["N", 0.8333, 1.0, 0.1234], ["N", 0.6667, 0.1667, 0.1234], ["N", 0.8333, 0.5, 0.1234], ["N", 0.0, 0.8333, 0.1234], ["N", 1.0, 0.3333, 0.1234], ["Ga", 0.1667, 0.6667, 0.1648], ["Ga", 0.3333, 1.0, 0.1648], ["Ga", 0.1667, 0.1667, 0.1648], ["Ga", 0.3333, 0.5, 0.1648], ["Ga", 0.5, 0.8333, 0.1648], ["Ga", 0.5, 0.3333, 0.1648], ["Ga", 0.6667, 0.6667, 0.1648], ["Ga", 0.8333, 1.0, 0.1648], ["Ga", 0.6667, 0.1667, 0.1648], ["Ga", 0.8333, 0.5, 0.1648], ["Ga", 0.0, 0.8333, 0.1648], ["Ga", 1.0, 0.3333, 0.1648], ["N", 0.0, 0.5, 0.1783], ["N", 0.1667, 0.8333, 0.1783], ["N", 0.0, 0.0, 0.1783], ["N", 0.1667, 0.3333, 0.1783], ["N", 0.3333, 0.6667, 0.1783], ["N", 0.3333, 0.1667, 0.1783], ["N", 0.5, 0.5, 0.1783], ["N", 0.6667, 0.8333, 0.1783], ["N", 0.5, 0.0, 0.1783], ["N", 0.6667, 0.3333, 0.1783], ["N", 0.8333, 0.6667, 0.1783], ["N", 0.8333, 0.1667, 0.1783], ["Ga", 0.0, 0.5, 0.2197], ["Ga", 0.1667, 0.8333, 0.2197], ["Ga", 0.0, 0.0, 0.2197], ["Ga", 0.1667, 0.3333, 0.2197], ["Ga", 0.3333, 0.6667, 0.2197], ["Ga", 0.3333, 0.1667, 0.2197], ["Ga", 0.5, 0.5, 0.2197], ["Ga", 0.6667, 0.8333, 0.2197], ["Ga", 0.5, 0.0, 0.2197], ["Ga", 0.6667, 0.3333, 0.2197], ["Ga", 0.8333, 0.6667, 0.2197], ["Ga", 0.8333, 0.1667, 0.2197], ["N", 0.1667, 0.6667, 0.2332], ["N", 0.3333, 1.0, 0.2332], ["N", 0.1667, 0.1667, 0.2332], ["N", 0.3333, 0.5, 0.2332], ["N", 0.5, 0.8333, 0.2332], ["N", 0.5, 0.3333, 0.2332], ["N", 0.6667, 0.6667, 0.2332], ["N", 0.8333, 1.0, 0.2332], ["N", 0.6667, 0.1667, 0.2332], ["N", 0.8333, 0.5, 0.2332], ["N", 0.0, 0.8333, 0.2332], ["N", 1.0, 0.3333, 0.2332], ["H", 0.3333, 1.0, 0.2548], ["H", 0.1667, 0.1667, 0.2548], ["H", 0.3333, 0.5, 0.2548], ["H", 0.5, 0.8333, 0.2548], ["H", 0.6667, 0.6667, 0.2548], ["H", 0.6667, 0.1667, 0.2548], ["H", 0.8333, 0.5, 0.2548], ["H", 0.0, 0.8333, 0.2548], ["H", 1.0, 0.3333, 0.2548], ["O", 0.8287, 0.1752, 0.6326], ["Sn", 0.9347, 0.1051, 0.8254], ["O", 0.853, 0.8419, 0.9148], ["O", 0.8164, 0.327, 0.6789], ["O", 0.0641, 0.2378, 0.8588], ["O", 0.1646, 0.3191, 0.9622], ["O", 0.9574, 0.7109, 0.7786], ["Sc", 0.662, 0.1509, 0.9427], ["O", 0.1114, 0.4666, 0.6919], ["Sc", 0.9917, 0.8299, 0.6608], ["O", 0.22, 0.6821, 0.7352], ["O", 0.9986, 0.9859, 0.9614], ["Sc", 0.7712, 0.8301, 0.8675], ["O", 0.4106, 0.9008, 0.8962], ["O", 0.3218, 0.6453, 0.9595], ["O", 0.7388, 0.3403, 0.7889], ["O", 0.8791, 0.878, 0.7368], ["Sc", 0.841, 0.4846, 0.9382], ["O", 0.6298, 0.6436, 0.7284], ["Sn", 0.797, 0.6817, 0.7511], ["Sn", 0.2369, 0.3508, 0.8797], ["O", 0.8917, 0.7278, 0.8625], ["O", 0.842, 0.8637, 0.6792], ["Sc", 0.1686, 0.1516, 0.9368], ["O", 0.915, 0.1705, 0.7384], ["Sc", 0.6298, 0.7981, 0.8063], ["Sn", 0.1663, 0.4802, 0.943], ["O", 0.5099, 0.1416, 0.683], ["Sn", 0.1742, 0.1838, 0.6559], ["O", 0.6078, 0.6756, 0.8941], ["O", 0.9857, 0.4886, 0.6341], ["Sc", 0.5809, 0.5272, 0.866], ["O", 0.5145, 0.172, 0.9164], ["O", 0.6846, 0.822, 0.9594], ["O", 0.3447, 0.6685, 0.632], ["O", 0.8141, 0.0513, 0.8639], ["O", 0.3214, 0.1643, 0.6326], ["O", 0.148, 0.1775, 0.7364], ["O", 0.6558, 0.989, 0.6775], ["O", 0.7069, 0.0355, 0.9117], ["Sn", 0.8351, 0.9925, 0.9383], ["Sn", 0.3881, 0.6768, 0.7482], ["Sc", 0.1075, 0.355, 0.7286], ["O", 0.7174, 0.6957, 0.787], ["O", 0.6739, 0.3324, 0.6323], ["O", 0.8121, 0.1294, 0.9638], ["Sn", 0.925, 0.5163, 0.777], ["O", 0.5398, 0.8525, 0.7301], ["Sc", 0.4888, 0.4896, 0.702], ["O", 0.8436, 0.6624, 0.9586], ["O", 0.3216, 0.3049, 0.9124], ["O", 0.1726, 0.9872, 0.916], ["O", 0.1761, 0.0235, 0.6796], ["O", 0.8494, 0.6728, 0.6335], ["Sc", 0.9124, 0.2237, 0.8894], ["Sc", 0.8152, 0.5103, 0.66], ["O", 0.8074, 0.51, 0.741], ["O", 0.8806, 0.9047, 0.8294], ["Sn", 0.296, 0.1599, 0.7166], ["Sc", 0.7929, 0.1915, 0.7672], ["O", 0.1649, 0.8588, 0.6339], ["Sc", 0.8547, 0.7152, 0.8185], ["O", 0.4527, 0.717, 0.7867], ["O", 0.8825, 0.3715, 0.8676], ["O", 0.6631, 0.4669, 0.9125], ["O", 0.9947, 0.4017, 0.76], ["O", 0.1676, 0.8312, 0.9588], ["O", 0.3246, 0.4889, 0.7316], ["Sc", 0.8341, 0.0012, 0.6554], ["O", 0.0046, 0.0112, 0.6327], ["Sn", 0.7764, 0.3282, 0.8302], ["O", 0.1389, 0.4354, 0.9023], ["Sn", 0.4915, 0.8062, 0.6567], ["O", 0.5251, 0.6829, 0.6828], ["O", 0.8089, 0.3122, 0.9172], ["O", 0.4863, 0.9997, 0.9608], ["Sn", 0.0012, 0.3496, 0.6588], ["O", 0.6946, 0.431, 0.8553], ["O", 0.0023, 0.1805, 0.6754], ["Sc", 0.6608, 0.3398, 0.7165], ["O", 0.0023, 0.4829, 0.9611], ["O", 0.6605, 0.4727, 0.6858], ["O", 0.1536, 0.3314, 0.6324], ["O", 0.6644, 0.6676, 0.8372], ["O", 0.6677, 0.3293, 0.9624], ["Sn", 0.9697, 0.0506, 0.76], ["O", 0.0, 0.1493, 0.9173], ["Sc", 0.3482, 0.9693, 0.9279], ["Sn", 0.6606, 0.1695, 0.6557], ["O", 0.3281, 0.0085, 0.7276], ["O", 0.3101, 0.3049, 0.6859], ["O", 0.6515, 0.1692, 0.7366], ["O", 0.9264, 0.5503, 0.8225], ["O", 0.4985, 0.0056, 0.6323], ["Sc", 0.164, 0.6715, 0.6962], ["O", 0.782, 0.0017, 0.7853], ["O", 0.3503, 0.8404, 0.6798], ["O", 0.991, 0.6738, 0.6825], ["O", 0.3331, 0.1737, 0.9615], ["O", 0.3887, 0.4276, 0.8541], ["Sc", 0.327, 0.9981, 0.6574], ["O", 0.9779, 0.6412, 0.9111], ["O", 0.874, 0.2371, 0.8122], ["O", 0.6199, 0.1555, 0.8564], ["O", 0.5246, 0.5029, 0.9595], ["O", 0.5874, 0.8424, 0.8468], ["Sc", 0.6869, 0.8235, 0.7084], ["Sn", 0.0113, 0.8166, 0.9332], ["Sc", 0.6638, 0.6578, 0.9323], ["O", 0.0728, 0.13, 0.7955], ["Sc", 0.6648, 0.2994, 0.8881], ["O", 0.4816, 0.3264, 0.7273], ["Sn", 0.5834, 0.9722, 0.8738], ["Sc", 0.9297, 0.5822, 0.8688], ["O", 0.6637, 0.8584, 0.6309], ["Sc", 0.4923, 0.3274, 0.9382], ["Sc", 0.4955, 0.0028, 0.7162]]}, "structure_after_r2scan": {"lattice_angstrom": [[9.567, 5.524, 0.0], [-9.567, 5.524, 0.0], [0.0, 0.0, 47.286]], "sites_fractional": [["Ga", 0.9991, 0.5024, 0.5953], ["Ga", 0.165, 0.8364, 0.5957], ["Ga", 0.0015, 0.003, 0.5933], ["Ga", 0.164, 0.3357, 0.5934], ["Ga", 0.3333, 0.6719, 0.5943], ["Ga", 0.3306, 0.1675, 0.5941], ["Ga", 0.4993, 0.5023, 0.587], ["Ga", 0.6639, 0.8379, 0.593], ["Ga", 0.4988, 0.002, 0.5927], ["Ga", 0.6688, 0.3361, 0.594], ["Ga", 0.8364, 0.6701, 0.595], ["Ga", 0.8325, 0.1705, 0.5929], ["N", 0.1649, 0.6693, 0.581], ["N", 0.3321, 0.0023, 0.5801], ["N", 0.1668, 0.1708, 0.5797], ["N", 0.3317, 0.5024, 0.5799], ["N", 0.4982, 0.8362, 0.579], ["N", 0.4998, 0.3346, 0.5802], ["N", 0.6679, 0.6703, 0.5806], ["N", 0.8342, 0.0036, 0.5799], ["N", 0.6657, 0.1687, 0.5796], ["N", 0.8336, 0.5032, 0.5802], ["N", 0.9997, 0.8361, 0.58], ["N", 0.9993, 0.3369, 0.5799], ["Ga", 0.1658, 0.6673, 0.5395], ["Ga", 0.3326, 0.9995, 0.539], ["Ga", 0.1666, 0.167, 0.5387], ["Ga", 0.3313, 0.5004, 0.538], ["Ga", 0.4994, 0.8338, 0.5384], ["Ga", 0.5, 0.3315, 0.5382], ["Ga", 0.6692, 0.669, 0.5383], ["Ga", 0.8341, 0.001, 0.5387], ["Ga", 0.6665, 0.1666, 0.5385], ["Ga", 0.8341, 0.5007, 0.5392], ["Ga", 0.0006, 0.8337, 0.539], ["Ga", 0.9996, 0.3343, 0.5388], ["N", 0.0, 0.5, 0.5249], ["N", 0.1667, 0.8333, 0.5249], ["N", 0.0, 0.0, 0.5249], ["N", 0.1667, 0.3333, 0.5249], ["N", 0.3333, 0.6667, 0.5249], ["N", 0.3333, 0.1667, 0.5249], ["N", 0.5, 0.5, 0.5249], ["N", 0.6667, 0.8333, 0.5249], ["N", 0.5, 0.0, 0.5249], ["N", 0.6667, 0.3333, 0.5249], ["N", 0.8333, 0.6667, 0.5249], ["N", 0.8333, 0.1667, 0.5249], ["Ga", 0.0, 0.5, 0.4835], ["Ga", 0.1667, 0.8333, 0.4835], ["Ga", 0.0, 0.0, 0.4835], ["Ga", 0.1667, 0.3333, 0.4835], ["Ga", 0.3333, 0.6667, 0.4835], ["Ga", 0.3333, 0.1667, 0.4835], ["Ga", 0.5, 0.5, 0.4835], ["Ga", 0.6667, 0.8333, 0.4835], ["Ga", 0.5, 0.0, 0.4835], ["Ga", 0.6667, 0.3333, 0.4835], ["Ga", 0.8333, 0.6667, 0.4835], ["Ga", 0.8333, 0.1667, 0.4835], ["N", 0.1667, 0.6667, 0.47], ["N", 0.3333, 1.0, 0.47], ["N", 0.1667, 0.1667, 0.47], ["N", 0.3333, 0.5, 0.47], ["N", 0.5, 0.8333, 0.47], ["N", 0.5, 0.3333, 0.47], ["N", 0.6667, 0.6667, 0.47], ["N", 0.8333, 1.0, 0.47], ["N", 0.6667, 0.1667, 0.47], ["N", 0.8333, 0.5, 0.47], ["N", 0.0, 0.8333, 0.47], ["N", 1.0, 0.3333, 0.47], ["Ga", 0.1667, 0.6667, 0.4286], ["Ga", 0.3333, 1.0, 0.4286], ["Ga", 0.1667, 0.1667, 0.4286], ["Ga", 0.3333, 0.5, 0.4286], ["Ga", 0.5, 0.8333, 0.4286], ["Ga", 0.5, 0.3333, 0.4286], ["Ga", 0.6667, 0.6667, 0.4286], ["Ga", 0.8333, 1.0, 0.4286], ["Ga", 0.6667, 0.1667, 0.4286], ["Ga", 0.8333, 0.5, 0.4286], ["Ga", 0.0, 0.8333, 0.4286], ["Ga", 1.0, 0.3333, 0.4286], ["N", 0.0, 0.5, 0.415], ["N", 0.1667, 0.8333, 0.415], ["N", 0.0, 0.0, 0.415], ["N", 0.1667, 0.3333, 0.415], ["N", 0.3333, 0.6667, 0.415], ["N", 0.3333, 0.1667, 0.415], ["N", 0.5, 0.5, 0.415], ["N", 0.6667, 0.8333, 0.415], ["N", 0.5, 0.0, 0.415], ["N", 0.6667, 0.3333, 0.415], ["N", 0.8333, 0.6667, 0.415], ["N", 0.8333, 0.1667, 0.415], ["Ga", 0.0, 0.5, 0.3737], ["Ga", 0.1667, 0.8333, 0.3737], ["Ga", 0.0, 0.0, 0.3737], ["Ga", 0.1667, 0.3333, 0.3737], ["Ga", 0.3333, 0.6667, 0.3737], ["Ga", 0.3333, 0.1667, 0.3737], ["Ga", 0.5, 0.5, 0.3737], ["Ga", 0.6667, 0.8333, 0.3737], ["Ga", 0.5, 0.0, 0.3737], ["Ga", 0.6667, 0.3333, 0.3737], ["Ga", 0.8333, 0.6667, 0.3737], ["Ga", 0.8333, 0.1667, 0.3737], ["N", 0.1667, 0.6667, 0.3601], ["N", 0.3333, 1.0, 0.3601], ["N", 0.1667, 0.1667, 0.3601], ["N", 0.3333, 0.5, 0.3601], ["N", 0.5, 0.8333, 0.3601], ["N", 0.5, 0.3333, 0.3601], ["N", 0.6667, 0.6667, 0.3601], ["N", 0.8333, 1.0, 0.3601], ["N", 0.6667, 0.1667, 0.3601], ["N", 0.8333, 0.5, 0.3601], ["N", 0.0, 0.8333, 0.3601], ["N", 1.0, 0.3333, 0.3601], ["H", 0.3333, 1.0, 0.3386], ["H", 0.1667, 0.1667, 0.3386], ["H", 0.3333, 0.5, 0.3386], ["H", 0.5, 0.8333, 0.3386], ["H", 0.6667, 0.6667, 0.3386], ["H", 0.6667, 0.1667, 0.3386], ["H", 0.8333, 0.5, 0.3386], ["H", 0.0, 0.8333, 0.3386], ["H", 1.0, 0.3333, 0.3386], ["Ga", 0.0024, 0.4978, 0.001], ["Ga", 0.1681, 0.8313, 0.9979], ["Ga", 0.0006, 0.9961, 0.001], ["Ga", 0.1686, 0.3295, 0.0015], ["Ga", 0.3341, 0.664, 0.9984], ["Ga", 0.3342, 0.1643, 0.0002], ["Ga", 0.5024, 0.5002, 0.9986], ["Ga", 0.6683, 0.8313, 0.9986], ["Ga", 0.4965, 0.9963, 0.9993], ["Ga", 0.6663, 0.3318, 0.0015], ["Ga", 0.8349, 0.6667, 0.999], ["Ga", 0.834, 0.162, 0.002], ["N", 0.1688, 0.6661, 0.013], ["N", 0.3316, 0.9969, 0.0134], ["N", 0.1668, 0.1628, 0.014], ["N", 0.336, 0.4989, 0.0132], ["N", 0.501, 0.8307, 0.0121], ["N", 0.4999, 0.333, 0.0136], ["N", 0.6688, 0.6657, 0.0129], ["N", 0.8338, 0.9949, 0.0142], ["N", 0.6656, 0.1636, 0.0138], ["N", 0.8357, 0.5003, 0.0131], ["N", 0.0016, 0.8298, 0.0131], ["N", 0.001, 0.3308, 0.0141], ["Ga", 0.1677, 0.6675, 0.0544], ["Ga", 0.3328, 0.9993, 0.0545], ["Ga", 0.1668, 0.1661, 0.0551], ["Ga", 0.3345, 0.5006, 0.0545], ["Ga", 0.5002, 0.8329, 0.054], ["Ga", 0.4995, 0.3337, 0.0548], ["Ga", 0.667, 0.6666, 0.0543], ["Ga", 0.8331, 0.9986, 0.0551], ["Ga", 0.6658, 0.1659, 0.0549], ["Ga", 0.8338, 0.5007, 0.0548], ["Ga", 0.0005, 0.8325, 0.0545], ["Ga", 0.0002, 0.3332, 0.0553], ["N", 0.0, 0.5, 0.0685], ["N", 0.1667, 0.8333, 0.0685], ["N", 0.0, 0.0, 0.0685], ["N", 0.1667, 0.3333, 0.0685], ["N", 0.3333, 0.6667, 0.0685], ["N", 0.3333, 0.1667, 0.0685], ["N", 0.5, 0.5, 0.0685], ["N", 0.6667, 0.8333, 0.0685], ["N", 0.5, 0.0, 0.0685], ["N", 0.6667, 0.3333, 0.0685], ["N", 0.8333, 0.6667, 0.0685], ["N", 0.8333, 0.1667, 0.0685], ["Ga", 0.0, 0.5, 0.1098], ["Ga", 0.1667, 0.8333, 0.1098], ["Ga", 0.0, 0.0, 0.1098], ["Ga", 0.1667, 0.3333, 0.1098], ["Ga", 0.3333, 0.6667, 0.1098], ["Ga", 0.3333, 0.1667, 0.1098], ["Ga", 0.5, 0.5, 0.1098], ["Ga", 0.6667, 0.8333, 0.1098], ["Ga", 0.5, 0.0, 0.1098], ["Ga", 0.6667, 0.3333, 0.1098], ["Ga", 0.8333, 0.6667, 0.1098], ["Ga", 0.8333, 0.1667, 0.1098], ["N", 0.1667, 0.6667, 0.1234], ["N", 0.3333, 1.0, 0.1234], ["N", 0.1667, 0.1667, 0.1234], ["N", 0.3333, 0.5, 0.1234], ["N", 0.5, 0.8333, 0.1234], ["N", 0.5, 0.3333, 0.1234], ["N", 0.6667, 0.6667, 0.1234], ["N", 0.8333, 1.0, 0.1234], ["N", 0.6667, 0.1667, 0.1234], ["N", 0.8333, 0.5, 0.1234], ["N", 0.0, 0.8333, 0.1234], ["N", 1.0, 0.3333, 0.1234], ["Ga", 0.1667, 0.6667, 0.1648], ["Ga", 0.3333, 1.0, 0.1648], ["Ga", 0.1667, 0.1667, 0.1648], ["Ga", 0.3333, 0.5, 0.1648], ["Ga", 0.5, 0.8333, 0.1648], ["Ga", 0.5, 0.3333, 0.1648], ["Ga", 0.6667, 0.6667, 0.1648], ["Ga", 0.8333, 1.0, 0.1648], ["Ga", 0.6667, 0.1667, 0.1648], ["Ga", 0.8333, 0.5, 0.1648], ["Ga", 0.0, 0.8333, 0.1648], ["Ga", 1.0, 0.3333, 0.1648], ["N", 0.0, 0.5, 0.1783], ["N", 0.1667, 0.8333, 0.1783], ["N", 0.0, 0.0, 0.1783], ["N", 0.1667, 0.3333, 0.1783], ["N", 0.3333, 0.6667, 0.1783], ["N", 0.3333, 0.1667, 0.1783], ["N", 0.5, 0.5, 0.1783], ["N", 0.6667, 0.8333, 0.1783], ["N", 0.5, 0.0, 0.1783], ["N", 0.6667, 0.3333, 0.1783], ["N", 0.8333, 0.6667, 0.1783], ["N", 0.8333, 0.1667, 0.1783], ["Ga", 0.0, 0.5, 0.2197], ["Ga", 0.1667, 0.8333, 0.2197], ["Ga", 0.0, 0.0, 0.2197], ["Ga", 0.1667, 0.3333, 0.2197], ["Ga", 0.3333, 0.6667, 0.2197], ["Ga", 0.3333, 0.1667, 0.2197], ["Ga", 0.5, 0.5, 0.2197], ["Ga", 0.6667, 0.8333, 0.2197], ["Ga", 0.5, 0.0, 0.2197], ["Ga", 0.6667, 0.3333, 0.2197], ["Ga", 0.8333, 0.6667, 0.2197], ["Ga", 0.8333, 0.1667, 0.2197], ["N", 0.1667, 0.6667, 0.2332], ["N", 0.3333, 1.0, 0.2332], ["N", 0.1667, 0.1667, 0.2332], ["N", 0.3333, 0.5, 0.2332], ["N", 0.5, 0.8333, 0.2332], ["N", 0.5, 0.3333, 0.2332], ["N", 0.6667, 0.6667, 0.2332], ["N", 0.8333, 1.0, 0.2332], ["N", 0.6667, 0.1667, 0.2332], ["N", 0.8333, 0.5, 0.2332], ["N", 0.0, 0.8333, 0.2332], ["N", 1.0, 0.3333, 0.2332], ["H", 0.3333, 1.0, 0.2548], ["H", 0.1667, 0.1667, 0.2548], ["H", 0.3333, 0.5, 0.2548], ["H", 0.5, 0.8333, 0.2548], ["H", 0.6667, 0.6667, 0.2548], ["H", 0.6667, 0.1667, 0.2548], ["H", 0.8333, 0.5, 0.2548], ["H", 0.0, 0.8333, 0.2548], ["H", 1.0, 0.3333, 0.2548], ["O", 0.8279, 0.1778, 0.6327], ["Sn", 0.9369, 0.1132, 0.8257], ["O", 0.8557, 0.8468, 0.9149], ["O", 0.8167, 0.3296, 0.6788], ["O", 0.0674, 0.2457, 0.8589], ["O", 0.1658, 0.3218, 0.9623], ["O", 0.9594, 0.7196, 0.778], ["Sc", 0.6633, 0.1554, 0.9425], ["O", 0.1087, 0.4695, 0.6925], ["Sc", 0.9907, 0.832, 0.6608], ["O", 0.2207, 0.686, 0.7359], ["O", 0.9999, 0.9905, 0.9613], ["Sc", 0.7767, 0.8366, 0.8675], ["O", 0.413, 0.9099, 0.8958], ["O", 0.3223, 0.6466, 0.9595], ["O", 0.7429, 0.3498, 0.7893], ["O", 0.8763, 0.8838, 0.737], ["Sc", 0.8435, 0.4895, 0.9382], ["O", 0.6294, 0.6477, 0.7284], ["Sn", 0.7963, 0.6871, 0.7511], ["Sn", 0.2401, 0.3589, 0.8796], ["O", 0.8987, 0.7368, 0.862], ["O", 0.8412, 0.8664, 0.6792], ["Sc", 0.169, 0.1561, 0.9365], ["O", 0.9148, 0.1789, 0.7387], ["Sc", 0.6336, 0.8066, 0.8062], ["Sn", 0.1667, 0.4822, 0.9432], ["O", 0.5099, 0.1446, 0.6832], ["Sn", 0.1735, 0.1864, 0.6561], ["O", 0.6121, 0.6813, 0.894], ["O", 0.9859, 0.4896, 0.6341], ["Sc", 0.5827, 0.5341, 0.8654], ["O", 0.5166, 0.1788, 0.9165], ["O", 0.6878, 0.8262, 0.9595], ["O", 0.3451, 0.6729, 0.6321], ["O", 0.8186, 0.0576, 0.8645], ["O", 0.3202, 0.167, 0.6327], ["O", 0.1465, 0.1829, 0.7367], ["O", 0.6556, 0.9927, 0.6775], ["O", 0.7063, 0.0382, 0.9121], ["Sn", 0.8362, 0.9968, 0.9381], ["Sn", 0.3895, 0.681, 0.7485], ["Sc", 0.1078, 0.3624, 0.7297], ["O", 0.7178, 0.7002, 0.7872], ["O", 0.6731, 0.3336, 0.6324], ["O", 0.8129, 0.1329, 0.9637], ["Sn", 0.928, 0.5253, 0.777], ["O", 0.5381, 0.8558, 0.7299], ["Sc", 0.4882, 0.4934, 0.7018], ["O", 0.8458, 0.6665, 0.9587], ["O", 0.3226, 0.309, 0.912], ["O", 0.1737, 0.9918, 0.9159], ["O", 0.175, 0.0264, 0.6797], ["O", 0.8489, 0.6739, 0.6335], ["Sc", 0.9151, 0.232, 0.8892], ["Sc", 0.8148, 0.5123, 0.6601], ["O", 0.8071, 0.5152, 0.7414], ["O", 0.8815, 0.9125, 0.8288], ["Sn", 0.2938, 0.1649, 0.717], ["Sc", 0.7918, 0.198, 0.7676], ["O", 0.1653, 0.8615, 0.6339], ["Sc", 0.8585, 0.723, 0.8182], ["O", 0.4542, 0.7241, 0.7868], ["O", 0.8894, 0.3842, 0.8676], ["O", 0.6647, 0.4723, 0.913], ["O", 0.9989, 0.4109, 0.7609], ["O", 0.1684, 0.8361, 0.9589], ["O", 0.3256, 0.4942, 0.7318], ["Sc", 0.8335, 0.0037, 0.6553], ["O", 0.004, 0.0131, 0.6326], ["Sn", 0.7797, 0.3381, 0.8306], ["O", 0.143, 0.4427, 0.9025], ["Sn", 0.4906, 0.8097, 0.6569], ["O", 0.5244, 0.6862, 0.6826], ["O", 0.8099, 0.3166, 0.917], ["O", 0.4872, 0.005, 0.9607], ["Sn", 0.0014, 0.3525, 0.6592], ["O", 0.6944, 0.4365, 0.8549], ["O", 0.0012, 0.1823, 0.6752], ["Sc", 0.6594, 0.3446, 0.7171], ["O", 0.0031, 0.4855, 0.9612], ["O", 0.6594, 0.4755, 0.6859], ["O", 0.1535, 0.3337, 0.6325], ["O", 0.6697, 0.6767, 0.8375], ["O", 0.6697, 0.3338, 0.9624], ["Sn", 0.9671, 0.0569, 0.7601], ["O", 0.0, 0.1546, 0.9175], ["Sc", 0.3504, 0.9772, 0.9277], ["Sn", 0.6603, 0.1719, 0.656], ["O", 0.3258, 0.0132, 0.7275], ["O", 0.3092, 0.3076, 0.6859], ["O", 0.65, 0.1744, 0.7371], ["O", 0.9316, 0.5599, 0.8223], ["O", 0.498, 0.0085, 0.6324], ["Sc", 0.1635, 0.6755, 0.6969], ["O", 0.7799, 0.0076, 0.7847], ["O", 0.3494, 0.8437, 0.6801], ["O", 0.9907, 0.6761, 0.6823], ["O", 0.334, 0.1763, 0.9613], ["O", 0.3892, 0.4371, 0.8537], ["Sc", 0.3262, 0.0013, 0.6577], ["O", 0.9797, 0.6464, 0.911], ["O", 0.8707, 0.2405, 0.8129], ["O", 0.627, 0.1641, 0.8573], ["O", 0.5264, 0.5071, 0.9598], ["O", 0.5894, 0.8495, 0.8469], ["Sc", 0.6865, 0.8279, 0.7084], ["Sn", 0.0131, 0.8213, 0.9332], ["Sc", 0.6659, 0.6616, 0.9323], ["O", 0.0721, 0.1411, 0.7951], ["Sc", 0.667, 0.3085, 0.8883], ["O", 0.4799, 0.3307, 0.7275], ["Sn", 0.5871, 0.9788, 0.874], ["Sc", 0.9436, 0.5953, 0.8681], ["O", 0.662, 0.8606, 0.6309], ["Sc", 0.4936, 0.3322, 0.9383], ["Sc", 0.4938, 0.0073, 0.7168]]}, "definitions": "The barrier for holes is the channel's valence edge less the insulator's, and that for electrons is the insulator's conduction edge less the channel's. By our own rule, the glass's valence edge passes over one filled level for every 20 anions, which in oxides usually puts it 0.2 to 0.7 eV under the highest, and with nitrogen can put it further. Its conduction edge passes over up to as many empty levels that are spread over fewer than ten atoms.", "run_times": ["r²SCAN and HSE06 on the channel's crystal (4 atoms): 11 s on 16 vCPUs (Intel Xeon).", "melt, quench and vibrations of the glass with PET-MAD, 6 runs (108 atoms): 2,103 to 2,204 s each on 4 vCPUs (AMD EPYC).", "r²SCAN relaxation of the glass in the DFT code, 6 runs (108 atoms): 97 to 537 s each on 16 vCPUs (AMD EPYC).", "levels of the glass in the DFT code, once with HSE06 and twice with dielectric-dependent PBE0, 6 runs (108 atoms): 332 to 601 s each on 16 vCPUs (AMD EPYC, Intel Xeon).", "melt and quench of the insulator on the channel with PET-MAD, 10 runs (285 atoms): 939 to 1,798 s each on 16 vCPUs (AMD EPYC, Intel Xeon).", "r²SCAN relaxation of the stack in the DFT code, 10 runs (375 atoms): 354 to 692 s each on 16 vCPUs (AMD EPYC, Intel Xeon)."]}